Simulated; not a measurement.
{"formula": "Ti2CuH2", "space_group": "I4/mmm", "property": "plasma frequency and Fermi velocity", "method": {"name": "r²SCAN", "program": "The DFT code and BoltzTraP2 26.3.1", "known_error": "In our tests on 28 metals, its plasma frequencies missed the measured ones by 13% in the median and were mostly too high, most of all in the magnets Fe and FeSn, at 1.7 and 2.6 times the measured."}, "notes": ["BoltzTraP2 interpolated the bands from 207 irreducible k-points. The sums over the Fermi surface are at 300 K, without spin–orbit coupling. The plasma frequency is Drude's, unscreened. All electrons are taken to have one mean free path λ, which isn't calculated. Correlations that make electrons heavier are left out.", "These are the figures of the magnetic order that is given, and can change much with that order."], "caution": "The crystal's structure or ground state is in some doubt; see the notes after the results.", "structure": {"cell": {"a": 3.115, "c": 10.305}, "sites": [["Ti", "4e", 0, 0, 0.3556], ["Cu", "2a", 0, 0, 0], ["H", "4d", 0, 0.5, 0.25]], "relaxed_in": "r²SCAN", "starting_structure": "a calculated one from the Open Quantum Materials Database"}, "values": {"plasma_frequency_eV": 2.99, "rms_fermi_velocity_1e5_m_per_s": 2.64, "resistivity_times_mean_free_path_1e-16_ohm_m2": 16.0, "lowest_plasma_frequency_eV": 2.21, "highest_plasma_frequency_eV": 3.31, "resistivity_times_mean_free_path_along_best_axis_1e-16_ohm_m2": 13.1, "resistivity_times_mean_free_path_along_worst_axis_1e-16_ohm_m2": 28.7}, "ground_state": {"method": "r²SCAN", "program": "dft", "energy_above_hull_meV_per_atom": 53, "magnetic_order": "antiferromagnetic"}, "notes_on_the_results": {"notes": ["The plasma frequency is 3.31 eV in the ab plane and 2.21 along c, with a root mean square of 2.99. On their own k-mesh, these sums have 0.49 states per eV and atom at the Fermi level.", "The resistivity times λ is 13.1 × 10⁻¹⁶ Ω m² in the ab plane and 28.7 along c, with a harmonic mean of 16.0.", "The remaining notes are on the crystal's structure and ground state.", "Only some starts reach its moments, and DFT often gives such a metal moments that the real one lacks, so this one's may not be real."]}, "run_times": {"this_property": ["r²SCAN single point with band energies, 3 runs (10 atoms, 864 k-points, spin-polarised): from 10 s (bands at 207 k-points) to 17 s (bands at 320 k-points) on 16 vCPUs (AMD EPYC), summing to 39 s.", "BoltzTraP2, band interpolation and Boltzmann transport, 2 runs (10 atoms, 14 bands): 7 s (84 irreducible k-points) and 8 s (207 irreducible k-points) on 4 vCPUs (AMD EPYC).", "Together these used 11 vCPU-minutes."]}}